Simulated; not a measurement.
{"formula": "ZrFe5B2", "space_group": "Immm", "property": "magnetic ground state among collinear orders", "method": {"name": "r²SCAN", "program": "dft", "known_error": "On metals of V to Ni other than oxides and halides in our tests, it told rightly whether a magnet has a net moment or is an antiferromagnet in 82 of 96, made strong magnets' net moments 14% too large on average, and gave moments to 13 of 22 that have no magnetic order. Its competing phases and elements may have used any of our builds. Put on one zero, their energies agreed within 0.13 meV per atom in nine of ten, but about one magnetic run in fifty ended in another state."}, "notes": ["The moments are spins alone, and a site's is that within a sphere whose radius is about 0.4 of its atom's shortest bond.", "A label such as Fe1 counts that element's sites, in the structure's order.", "The polarisation is averaged over about 0.1 eV.", "Moments that are too large can reverse the polarisation's sign, as they do in iron.", "r²SCAN puts the magnetic metals Cr, Fe and Co too low in energy beside many of their compounds, so one that has been made can seem unstable, most of all where that element is among its competing phases.", "In our tests r²SCAN made most magnetic metals' net moments too large, a few by over half. A weak moment can be several times too large, and even a large one may not be real."], "caution": "Some of these results are doubtful; see the notes after them.", "values": {"magnetic_order": "ferromagnetic", "kind_of_order_is_decided_in_this_method": true, "net_moment_μB_per_formula_unit": 10.85, "magnetisation_T": 1.41, "site_moments_μB": {"Zr": -0.23, "Fe1": 2.39, "Fe2": 2.34, "B": -0.18}, "spin_polarisation_at_fermi_level_percent": 8, "list_of_orders": [{"order": "parallel spins", "energy_meV_per_magnetic_atom": 0}, {"order": "spins opposed in none of the Fe2–Fe2 pairs at 2.37 Å, half of the Fe1–Fe2 pairs at 2.43 Å and all of the Fe2–Fe2 pairs at 2.45 Å", "energy_meV_per_magnetic_atom": 193}, {"order": "spins opposed in all of the Fe2–Fe2 pairs at 2.37 Å, none of the Fe1–Fe2 pairs at 2.43 Å and none of the Fe2–Fe2 pairs at 2.45 Å", "energy_meV_per_magnetic_atom": 218}]}, "structure": {"cell": {"a": 3.209, "b": 6.583, "c": 8.473}, "sites": [["Zr", "2a", 0, 0, 0], ["Fe", "2d", 0.5, 0, 0.5], ["Fe", "8l", 0, 0.1862, 0.3404], ["B", "4j", 0.5, 0, 0.2402]], "relaxed_in": "r²SCAN", "starting_structure": "a guess, made by putting other elements into a known structure and scaling its cell"}, "ground_state": {"method": "r²SCAN", "program": "dft", "energy_above_hull_meV_per_atom": 108}, "notes_on_the_results": {"notes": ["By their coarse meshes of k-points, the list's energies can be several meV off.", "This is the lowest state found from 23 collinear starts. The list's distances and energies, per Fe, are from rougher runs with fewer k-points, on the structure relaxed from parallel spins. With the two compared states relaxed and with the full k-points, the best other state lies 176 meV per Fe higher. The list leaves out further states, from +224 up."]}}